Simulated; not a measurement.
{"formula": "YbCuW2O8", "space_group": "P2/c", "property": "surface energy and work function", "of": {"face": "(0 1 0)", "termination": "4 O, with Yb at 0.22 Å beneath it as cut"}, "method": {"name": "r²SCAN on a slab", "program": "dft", "known_error": "In our r²SCAN tests on four faces of Fe and Ni, work functions were 0.25 to 1.0 eV too low, and Fe's mean surface energy matched measurement; other magnets' are untested."}, "notes": ["The slab was started in the crystal's magnetic order, and no other was tried at the face.", "Its f electrons can settle in other orbitals than the crystal's, which isn't checked directly. In our tests that moved a metal's surface energy by about 0.1 J/m², and made an oxide's far too high.", "The surface stress is rough: in our test on one face of a metal, it went from 0.8 to 1.9 N/m with the mesh and the thickness.", "The moments are sizes, for each element's outermost atoms, however deep those lie. Each is within a sphere whose radius is about 0.4 of its atom's shortest bond, so a change in that bond at the face changes the value by that alone.", "The cut breaks 8.2 Yb–O (2.35 Å) bonds per nm², besides 8.2 Cu–O (2.64 Å) contacts, for the two new faces together.", "The slab is bare and stoichiometric. A learned potential (PET-OMat) chose its cut and starting positions, from which r²SCAN relaxed it. A reconstruction may have been missed, and no other thickness was tried.", "The values leave out spin–orbit coupling.", "The remaining notes are on the crystal's structure and ground state.", "r²SCAN binds trivalent Yb too weakly, by about 0.6 eV for each Yb atom beyond its usual error, and divalent YbCl₂ by 0.4, in our tests against measurement. It also puts Yb's filled 4f levels too high, which narrows the gap of a compound of divalent Yb or closes it.", "r²SCAN can give a metal moments that are too large, or that the real one lacks, and can choose the wrong order."], "caution": "The crystal's structure or ground state is in some doubt; see the notes after the results.", "structure": {"cell": {"a": 4.956, "b": 5.938, "c": 10.873, "beta": 114.53}, "sites": [["Yb", "2e", 0, 0.1738, 0.25], ["Cu", "2f", 0.5, 0.7785, 0.25], ["W", "4g", 0.2391, 0.3246, 0.9868], ["O", "4g", 0.1567, 0.4103, 0.61], ["O", "4g", 0.2169, 0.1326, 0.1084], ["O", "4g", 0.2767, 0.1421, 0.8623], ["O", "4g", 0.345, 0.3898, 0.4033]], "relaxed_in": "r²SCAN", "starting_structure": "a measured one from the Crystallography Open Database", "slab": {"atoms": 48, "thickness_A": 11.9, "surface_cell": {"a": 4.96, "b": 9.9, "gamma": 92.6}}}, "values": {"surface_energy_J_per_m2": 0.47, "work_function_eV": 5.22, "tensile_surface_stress_averaged_over_directions_N_per_m": 1.0, "outer_atoms_move_out_from_slab_middle_A": {"O": {"least": -0.02, "greatest": 0.17}}, "moment_within_spheres_of_topmost_atoms_μB": {"Yb": 0.63}, "their_moment_within_spheres_in_the_crystal_μB": {"Yb": 0.68}}, "ground_state": {"method": "r²SCAN", "program": "dft", "energy_above_hull_meV_per_atom": 0, "magnetic_order": "ferromagnetic", "kind_of_order_is_decided_in_this_method": false}, "notes_on_the_results": {"notes": ["The remaining notes are on the crystal's structure and ground state.", "The magnetic order is undecided, since the lowest states are too close to rank with confidence.", "The ground state's Fermi level lies about 0.2 eV below a gap of about 1.3 eV, with 2 holes between them for every 24 atoms.", "With an open 4f shell on Yb, the crystal may really have a gap: in our tests r²SCAN left none in NaYbS₂, to which HSE06 gave 2.2 eV."]}, "run_times": {"this_property": ["The learned potential PET-OMat, first guess at the structure, which DFT may not use (24 atoms): 12 s on 4 vCPUs (AMD EPYC).", "The learned potential PET-OMat, screening and relaxations of candidate slabs, 3 runs (at most 96 atoms): from 2.2 min (1 face) to 15 min (14 faces) on 16 vCPUs, summing to 19 min.", "r²SCAN relaxation in a fixed cell, 4 runs (32 k-points, spin-polarised, cell with vacuum): from 3.9 min (48 atoms, 8 steps) to 17 min (96 atoms, 7 steps) on 16 vCPUs (Intel Xeon), summing to 41 min.", "r²SCAN single point, 7 runs (spin-polarised): from 2.7 min (48 atoms, 66 k-points, cell with vacuum) to 13 min (96 atoms, 55 k-points, cell with vacuum) on 16 vCPUs (Intel Xeon), summing to 48 min.", "Together these used 29 vCPU-hours.", "These runs were for 4 cuts of its faces together."]}}